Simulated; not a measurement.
{"formula": "Rh2FeIn", "space_group": "P4/mmm", "property": "relaxed structure and formation energy", "method": {"name": "r²SCAN", "program": "dft", "known_error": "On magnetic metals in our tests, it missed measured formation enthalpies by 0.08 eV per atom and volumes by 2% on average. Its competing phases and elements may have used any of our builds. Put on one zero, their energies agreed within 0.13 meV per atom in nine of ten, but about one magnetic run in fifty ended in another state."}, "notes": ["A learned potential took the relaxation's first steps, and DFT finished it. No distortion of lower symmetry was looked for, except any that an order of spins or orbitals brings, so the crystal may be unstable against one.", "The hull is built from a list of measured and predicted phases of these elements, in the same method. Most of those were relaxed by a learned potential and then loosely by DFT, which in a few left the potential's cell as it was.", "In our tests the cohesive energies of 22 transition metals missed by 0.4 eV per atom on average, and a compound carries its elements' errors in proportion.", "The states at the Fermi level are averaged over about 0.1 eV.", "r²SCAN puts the magnetic metals Cr, Fe and Co too low in energy beside many of their compounds, so one that has been made can seem unstable, most of all where that element is among its competing phases. In our tests, the formation energies of CoSb, Co₂P, Zr₂Co, HfCo₂, FeGe, FeSi and Cr₃Si lay about 0.1 to 0.2 eV per atom above measured ones, but those of Pt's alloys with Cr or Fe (CrPt₃, FePt, FePt₃ and Fe₃Pt) lay about as far below.", "r²SCAN can give a metal moments that are too large, or that the real one lacks, and can choose the wrong order."], "structure": {"cell": {"a": 3.087, "c": 6.276}, "sites": [["Rh", "2g", 0, 0, 0.2276], ["Fe", "1c", 0.5, 0.5, 0], ["In", "1d", 0.5, 0.5, 0.5]], "relaxed_in": "r²SCAN", "before_relaxation": {"source": "a calculated one from the Alexandria database", "space_group": "P4/mmm", "cell": {"a": 3.142, "c": 6.199}, "sites": [["Rh", "2g", 0, 0, 0.2291], ["Fe", "1c", 0.5, 0.5, 0], ["In", "1d", 0.5, 0.5, 0.5]]}}, "values": {"formation_energy_eV_per_atom": -0.368, "energy_above_hull_meV_per_atom": 8, "cohesive_energy_eV_per_atom": 4.85, "band_gap_eV": 0.0, "states_at_fermi_level_per_eV_per_atom": 0.32, "unenhanced_sommerfeld_coefficient_mJ_per_K2_per_mol_of_atoms": 0.75, "density_g_per_cm3": 10.46, "volume_Å3_per_atom": 14.95, "magnetic_order": "antiferromagnetic", "kind_of_order_is_decided_in_this_method": true, "net_moment_μB_per_formula_unit": 0.0, "dimensions_of_bonding": 3, "is_polar": false, "nearest_neighbours_Å": {"Rh–Fe": 2.61, "Rh–In": 2.77}, "neighbours": {"Rh": "4 Fe at 2.61 Å, 4 In at 2.77 Å and 5 Rh (1 at 2.86 and 4 at 3.09 Å)", "Fe": "8 Rh at 2.61 Å, 4 Fe at 3.09 Å and 2 In at 3.14 Å", "In": "8 Rh at 2.77 Å, 4 In at 3.09 Å and 2 Fe at 3.14 Å"}, "lowest_mixture_of_other_formulas": [{"formula": "FeRh", "space_group": "Pm-3m", "share_of_atoms": 0.5, "formation_energy_eV_per_atom": -0.235, "structure_is_from": "the Materials Project"}, {"formula": "RhIn", "space_group": "Pm-3m", "share_of_atoms": 0.5, "formation_energy_eV_per_atom": -0.515, "structure_is_from": "the Materials Project"}], "energy_above_that_mixture_meV_per_atom": 8}, "notes_on_the_results": {"notes": ["The formation energy is relative to fcc Rh, ferromagnetic bcc Fe and tetragonal In.", "Another structure of this formula, one from the Materials Project in space group Fm-3m, lies 11 meV per atom above the crystal."]}, "run_times": {"relaxation_and_ground_state": ["The learned potential PET-OMat, first guess at the structure, which DFT may not use (4 atoms): 8 s on 4 vCPUs (AMD EPYC).", "r²SCAN single point, 10 runs: from 5 s (4 atoms, 144 k-points, spin-polarised) to 21 s (16 atoms, 128 k-points, spin-polarised, light settings) on 4 vCPUs (AMD EPYC), summing to 1.9 min.", "r²SCAN single point, 3 runs (spin-polarised): from 12 s (16 atoms, 128 k-points, light settings) to 15 s (8 atoms, 728 k-points) on 16 vCPUs (AMD EPYC), summing to 39 s.", "r²SCAN relaxation (4 atoms, 576 k-points, spin-polarised, 6 steps): 17 s on 4 vCPUs (AMD EPYC).", "r²SCAN relaxation, 3 runs (spin-polarised): from 11 s (4 atoms, 3,388 k-points, 4 steps) to 18 s (4 atoms, 3,600 k-points, 5 steps) on 16 vCPUs (AMD EPYC), summing to 45 s.", "r²SCAN single point with band energies (8 atoms, 1,800 k-points, bands at 198 k-points, spin-polarised): 22 s on 16 vCPUs (AMD EPYC).", "Together these used 38 vCPU-minutes."]}}